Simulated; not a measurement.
{"formula": "TlOsF6", "space_group": "R-3m", "property": "a calculation that gave no result", "of": {"calculation": "magnetocrystalline anisotropy", "settings": {"functional": "r2SCAN", "self-consistent": false}}, "method": {"name": "magnetocrystalline anisotropy, for the crystal as relaxed in r²SCAN", "program": "dft"}, "notes": ["The remaining notes are on the crystal's structure and ground state.", "With spin–orbit coupling a gap in r²SCAN is usually too narrow, so it needn't be nearer the real one than the gap without.", "The magnetic orders were compared without spin–orbit coupling, which is strong on Os, and can change which is lowest.", "r²SCAN can choose the wrong magnetic order, or give one to a crystal that really has none."], "caution": "The crystal's structure or ground state is in some doubt; see the notes after the results.", "structure": {"cell": {"a": 5.524, "c": 15.351}, "sites": [["Tl", "3a", 0, 0, 0], ["Os", "3b", 0, 0, 0.5], ["F", "18h", 0.1601, 0.8399, 0.4281]], "relaxed_in": "r²SCAN", "starting_structure": "a calculated one from the Alexandria database"}, "ground_state": {"method": "r²SCAN", "program": "dft", "energy_above_hull_meV_per_atom": 30, "magnetic_order": "antiferromagnetic"}, "notes_on_the_results": {"notes": ["The anisotropy is not settled, since second variation couldn't be solved, and self-consistent runs alone aren't made for an order of so low a symmetry. The finest k-mesh has 32 points, with a smearing of 0.05 eV.", "The remaining notes are on the crystal's structure and ground state.", "The crystal lies 30 meV per atom above another structure of this formula, one from our own calculations in space group R-3.", "Without a U, the gap in r²SCAN of a compound with moments on an open d shell can be several times too narrow."]}, "run_times": {"this_calculation": ["r²SCAN single point with force-theorem magnetic anisotropy, stopped by an error (16 atoms, 32 k-points, spin-polarised): 21 s on 16 vCPUs (Intel Xeon).", "r²SCAN single point (16 atoms, 32 k-points, spin-polarised): 63 s on 4 vCPUs (Intel Xeon).", "pymatgen, Ewald sums of magnetic dipoles: 1 s on 4 vCPUs (AMD EPYC).", "Together these used 9.9 vCPU-minutes."]}}